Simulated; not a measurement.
{"formula": "TbDy(PO4)2", "space_group": "I-4m2", "property": "effective masses", "method": {"name": "r²SCAN without spin–orbit coupling or phonons, as the bare bands' conductivity masses, averaged over each edge's carriers at 300 K", "program": "Our DFT code and BoltzTraP2 26.3.1"}, "notes": ["A carrier's mass is the harmonic mean over directions.", "The distance to the next band is the least at one k-point, among the states within 0.1 eV of the edge.", "Real 4f levels, which are left out, can lie within the gap, and then take the place of a band edge.", "Coordinates of k are in the reciprocal axes of the conventional cell.", "The remaining notes are on the crystal's structure and ground state.", "Tb and Dy are calculated as trivalent, with their 4f electrons held in the core, so those moments and levels are left out. Their PAW files are pslibrary's, regenerated with an added f projector that was set by agreement with VASP.", "Tb's filled 4f level can really lie above the anions' bands, and narrow the gap greatly.", "The gap in r²SCAN is usually too narrow, unless a real 4f level lies inside it."], "caution": "Some of these results are doubtful; see the notes after them.", "structure": {"cell": {"a": 6.909, "c": 6.03}, "sites": [["Tb", "2a", 0, 0, 0], ["Dy", "2c", 0, 0.5, 0.25], ["P", "2b", 0, 0, 0.5], ["P", "2d", 0, 0.5, 0.75], ["O", "8i", 0.175, 0, 0.6586], ["O", "8i", 0.3258, 0, 0.0905]], "relaxed_in": "r²SCAN", "starting_structure": "a guess, made by putting other elements into another crystal's structure, and relaxing or resizing it with learned potentials"}, "values": {"electron_mass_mₑ": 1.6, "electron_masses_by_direction_mₑ": {"in the ab plane": 1.5, "along c": 2.0}, "electron_density_of_states_mass_mₑ": 4.0, "effective_density_of_conduction_states_at_300_K_per_cm3": 2e+20, "conduction_bottom_at": "near k = (0.33, 0.33, 0)", "distance_to_the_next_conduction_band_eV": 0.06, "hole_mass_mₑ": 3.1, "hole_masses_by_direction_mₑ": {"in the ab plane": 2.4, "along c": 8.3}, "hole_density_of_states_mass_mₑ": 4.3, "effective_density_of_valence_states_at_300_K_per_cm3": 2.2e+20, "valence_top_at": "Γ", "distance_to_the_next_valence_band_eV": 0.04}, "ground_state": {"method": "r²SCAN", "program": "our DFT code", "energy_above_hull_meV_per_atom": 0, "magnetic_order_without_4f_moments": "none"}, "notes_on_the_results": {"on_the_method": {"known_error": "We have no test on bands as narrow as its holes', whose masses depend strongly on the functional, and whose real carriers often hop as small polarons."}}, "run_times": {"this_property": ["Our DFT code, r²SCAN single point with band energies, 3 runs (12 atoms, 4×4×4 k-mesh): from 6 s (bands at 1 k-point) to 23 s (bands at 69 k-points) on 4 vCPUs (Intel Xeon), summing to 42 s.", "Our DFT code, r²SCAN single point with band energies, 4 runs (12 atoms, 4×4×4 k-mesh): from 6 s (bands at 231 k-points) to 17 s (bands at 320 k-points) on 16 vCPUs, summing to 42 s.", "BoltzTraP2, band interpolation and Boltzmann transport (12 atoms, 5 bands, 550 irreducible k-points): 24 s on 4 vCPUs (Intel Xeon).", "Together these used 16 vCPU-minutes."]}}